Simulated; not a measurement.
{"formula": "BaZnPF", "space_group": "P4/nmm", "property": "Bader charges", "method": {"name": "r²SCAN, with Bader's analysis of the density", "program": "our DFT code", "known_error": "In our tests on over 100 crystals, our DFT code's and VASP's mean charges of an element differed by 0.01 e in the median, and by about 0.3 e at most, in perchlorates, where our DFT code's match a calculation with all the electrons."}, "notes": ["A Bader charge is not an oxidation state: in a salt it's usually smaller, and in an alloy it also counts how the atoms share the space.", "Our own script averages the atoms' charges, and gives any maximum of the density on a bond between two like atoms of a non-metal or metalloid to those atoms."], "values": {"mean_charges_e": {"Ba": 1.57, "Zn": 0.61, "P": -1.32, "F": -0.85}, "mean_basin_volumes_Å3": {"Ba": 24.4, "Zn": 13.8, "P": 28.6, "F": 14.6}}, "structure": {"origin_choice": 2, "cell": {"a": 4.142, "c": 9.497}, "sites": [["Ba", "2c", 0.25, 0.25, 0.3312], ["Zn", "2a", 0.75, 0.25, 0], ["P", "2c", 0.25, 0.25, 0.8532], ["F", "2b", 0.75, 0.25, 0.5]], "relaxed_in": "r²SCAN", "starting_structure": "a measured one from the Crystallography Open Database"}, "ground_state": {"method": "r²SCAN", "program": "our DFT code", "energy_above_hull_meV_per_atom": 0, "magnetic_order": "none"}, "notes_on_the_results": {"notes": ["The remaining notes are on the crystal's structure and ground state.", "At its size, the gap in r²SCAN is typically 20 to 40% too narrow, by our tests, and can be under half the real one."]}, "run_times": {"this_property": ["Our DFT code, r²SCAN single point with Bader charges (8 atoms, 256 k-points): 6 s on 4 vCPUs (AMD EPYC)."]}}